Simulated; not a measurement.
{"formula": "Sb2Se2S", "space_group": "R3m", "property": "Seebeck coefficient against doping and temperature", "of": {"carriers": "holes"}, "method": {"name": "Boltzmann equation at a constant relaxation time, on r²SCAN's bands with spin–orbit coupling and without rVV10", "program": "The DFT code and BoltzTraP2 26.3.1", "known_error": "In our tests on 18 doped crystals with gaps under 1 eV in r²SCAN, it missed 76 measured coefficients by 24 μV/K in the median, and nine in ten by under 100. Our checks add no k-points between the lines that a note describes, so a value can occasionally be off by several times what they show, above all where many bands cross near an edge, as in a supercell."}, "notes": ["Each mass is that of one parabolic band with as many holes and the same conductivity or Seebeck coefficient. Those are of the holes alone, and count the undoped crystal's own among them.", "The values without an axis are for grains of all orientations side by side.", "While one sign of carrier conducts, the coefficient depends on how the relaxation time changes with energy, and not on its length. The second set of values has scattering in proportion to the density of states, which in doped crystals missed measurements by more, nearly always falling short, and sometimes had the wrong sign.", "The highest power factor is sought among the dopings of 10¹⁷ to 10²¹ per cm³ that give the coefficient the carriers' own sign, and leave the Fermi level within 0.5 eV of the gap.", "Doping only moves the Fermi level in the static crystal's bands, which is crude at 10²¹ per cm³. Phonon drag and polarons are left out, and whether the crystal can be so doped or so heated isn't calculated.", "The remaining notes are on the crystal's structure and ground state.", "Without spin–orbit coupling, a narrow gap in r²SCAN+rVV10 of a compound of Sb, Te, Hg or Tl can be too wide as well as too narrow.", "With spin–orbit coupling a gap in r²SCAN+rVV10 is usually too narrow, so it needn't be nearer the real one than the gap without."], "caution": "Some of these results are doubtful; see the notes after them.", "structure": {"cell": {"a": 3.983, "c": 28.615}, "sites": [["Sb", "3a", 0, 0, 0], ["Sb", "3a", 0, 0, 0.2004], ["Se", "3a", 0, 0, 0.388], ["Se", "3a", 0, 0, 0.5997], ["S", "3a", 0, 0, 0.8189]], "relaxed_in": "r²SCAN+rVV10", "starting_structure": "a calculated one from the Alexandria database"}, "values": {"net_doping_per_cm3": [1e+18, 1e+19, 1e+20, 1e+21], "seebeck_coefficient_microvolt_per_K": {"300 K": [504, 319, 178, 56], "600 K": [313, 450, 270, 106], "900 K": [35, 273, 320, 146]}, "seebeck_coefficient_with_scattering_by_density_of_states_microvolt_per_K": {"300 K": [366, 180, 67, 24], "600 K": [-193, 279, 153, 49], "900 K": [-222, -141, 187, 76]}, "seebeck_coefficient_by_axis_microvolt_per_K": {"a": {"300 K": [510, 324, 178, 57], "600 K": [244, 449, 270, 108], "900 K": [-30, 222, 319, 147]}, "c": {"300 K": [491, 309, 177, 55], "600 K": [535, 452, 268, 104], "900 K": [367, 439, 320, 143]}}, "conductivity_over_relaxation_time_1e18_per_ohm_m_s": {"300 K": [0.058, 0.59, 6.1, 55], "600 K": [0.1, 0.58, 5.7, 49], "900 K": [0.72, 0.84, 5.0, 43]}, "conductivity_over_relaxation_time_by_axis_1e18_per_ohm_m_s": {"a": {"300 K": [0.06, 0.61, 6.5, 58], "600 K": [0.12, 0.61, 6.0, 52], "900 K": [0.9, 0.96, 5.3, 46]}, "c": {"300 K": [0.055, 0.55, 5.4, 48], "600 K": [0.074, 0.52, 5.1, 43], "900 K": [0.35, 0.6, 4.4, 38]}}, "undoped_seebeck_coefficient_microvolt_per_K": {"300 K": null, "600 K": -19, "900 K": 3}, "undoped_seebeck_coefficient_with_scattering_by_density_of_states_microvolt_per_K": {"300 K": -541, "600 K": -323, "900 K": -225}, "undoped_seebeck_coefficient_by_axis_microvolt_per_K": {"a": {"300 K": null, "600 K": -98, "900 K": -60}, "c": {"300 K": null, "600 K": 389, "900 K": 348}}, "undoped_conductivity_over_relaxation_time_1e18_per_ohm_m_s": {"300 K": 0.00051, "600 K": 0.094, "900 K": 0.72}, "undoped_conductivity_over_relaxation_time_by_axis_1e18_per_ohm_m_s": {"a": {"300 K": 0.00062, "600 K": 0.12, "900 K": 0.92}, "c": {"300 K": 0.00029, "600 K": 0.046, "900 K": 0.34}}, "undoped_carriers_of_each_sign_per_cm3": {"300 K": 3300000000000000.0, "600 K": 6.5e+17, "900 K": 5.8e+18}, "fermi_level_below_the_valence_band_top_eV": {"300 K": [-0.07, 0.0, 0.08, 0.23], "600 K": [-0.2, -0.1, 0.03, 0.21], "900 K": [-0.26, -0.21, -0.04, 0.18]}, "conductivity_mass_in_electron_masses": {"300 K": [0.48, 0.48, 0.46, 0.52], "600 K": [0.49, 0.49, 0.49, 0.57], "900 K": [0.56, 0.56, 0.56, 0.65]}, "seebeck_mass_in_electron_masses": {"300 K": [1.1, 1.2, 1.7, 1.9], "600 K": [1.7, 1.8, 1.9, 1.9], "900 K": [1.9, 1.9, 1.9, 2.0]}, "highest_power_factor_over_relaxation_time_1e10_W_per_m_K2_s": {"300 K": 26, "600 K": 61, "900 K": 94}, "doping_at_that_power_factor_per_cm3": {"300 K": 3e+20, "600 K": 5e+20, "900 K": 8e+20}, "seebeck_coefficient_at_that_power_factor_microvolt_per_K": {"300 K": 113, "600 K": 151, "900 K": 162}, "gap_of_these_bands_eV": 0.4}, "ground_state": {"method": "r²SCAN+rVV10", "program": "dft", "energy_above_hull_meV_per_atom": 47, "magnetic_order": "none"}, "notes_on_the_results": {"notes": ["The undoped crystal's own electrons and holes change the coefficient by 10 μV/K or more up to 10¹⁸ per cm³ at 600 K and up to 10¹⁹ at 900 K, and the second set's often at heavier doping and lower temperature too. Those values hang on the gap, and on giving electrons and holes the same relaxation time. r²SCAN usually makes a gap too narrow. HSE06 gives these bands a gap of 0.55 eV.", "The bands have a gap of 0.40 eV, against a gap of 0.53 eV without spin–orbit coupling.", "Within 0.3 eV of their top, the valence bands have maxima at Γ (one valley), at a point near k = (0.27, 0, 0.94) (6 valleys, in one spin–orbit branch, 0.06 eV lower) and at a point near k = (0.27, 0, 0.94) (6 valleys, in one spin–orbit branch, 0.10 eV lower). Here k is in the reciprocal axes of the conventional cell. Valleys with a barrier of under 15 meV between them count as one. Where the coupling parts the spins, a valley that is named for a point may lie beside it. Where two bands cross, the interpolation can make the crossing look like a valley.", "The sums count the calculated bands' states within 1.2 eV of the band edges, with BoltzTraP2's limit on the Fermi function's argument (fd._FD_XMAX) set to 60. For the second set, our script finds the mean squared velocity at each energy in bins of 0.005 meV, on up to eight randomly shifted k-meshes.", "BoltzTraP2 interpolated the bands from 1,728 k-points that symmetry leaves distinct, and misses further points near the edges by about 1 meV. The crystal's lattice planes lie up to 9.5 Å apart, so each k-point near a band edge was put on a line of 16 across the zone, at right angles to those planes. As a check, the sums were repeated with lines of half as many, and with a Fourier series that is smoother from one line to the next, each time with other random shifts. That changes the given tables of Seebeck coefficients and conductivities by 4% or less, with a coefficient's size taken as at least 86 μV/K and at most 500. Any that it changes by over 5%, or doesn't give, is null, as is an axis's coefficient wherever its conductivity is. So is any mass or power factor that rests on one, or itself changes by over 10%, or whose best doping isn't settled.", "The undoped values hang on the gap, and the coefficient above all on the assumption that electrons and holes have the same relaxation time. At 900 K the two sets disagree even in its sign, so the bands alone don't settle it. At 300 K they hold only for a perfect crystal, since a real one's defects can outnumber so few carriers.", "The remaining notes are on the crystal's structure and ground state.", "Another structure of this formula, one from OQMD in space group R-3m, lies 23 meV per atom below the crystal."]}, "run_times": {"this_property": ["r²SCAN single point, 2 runs (5 atoms): 6 s (100 k-points) and 9 s (392 k-points) on 4 vCPUs (AMD EPYC).", "r²SCAN single point with band energies, 2 runs (5 atoms, 242 k-points): 9 s (bands at 14 k-points) and 16 s (bands at 104 k-points) on 4 vCPUs (AMD EPYC).", "r²SCAN+SOC single point with band energies, 3 runs (5 atoms, 169 k-points): from 9 s (bands at 48 k-points) to 17 s (bands at 156 k-points) on 16 vCPUs (AMD EPYC), summing to 41 s.", "r²SCAN+SOC single point with band energies (5 atoms, 169 k-points, bands at 8 k-points): 14 s on 4 vCPUs (AMD EPYC).", "r²SCAN+SOC single point with band energies, 6 runs (5 atoms, 169 k-points): from 95 s to 4.1 min (both of those: bands at 237 k-points) on 4 vCPUs (Intel Xeon), summing to 17 min.", "BoltzTraP2, band interpolation and Boltzmann transport, 3 runs (5 atoms, 10 bands): from 55 s to 1.8 min (both of those: 1,728 irreducible k-points) on 4 vCPUs (AMD EPYC), summing to 3.9 min.", "BoltzTraP2, band interpolation and search for valleys (5 atoms, 10 bands, 311 irreducible k-points): 15 s on 4 vCPUs (Intel Xeon).", "Together these used 1.7 vCPU-hours."]}}